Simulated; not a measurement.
{"material": "Rh(111) on CaTiO₃(001) (orthorhombic perovskite structure)", "family": "metal films on oxides and halides", "design": {"metal": "Rh(111)", "substrate": "CaTiO3(001)"}, "interface": "Rh(111) on CaTiO₃(001) (orthorhombic perovskite structure)", "metal_structure": "fcc", "model": "A clean film on a clean face, at 0 K. It is strained to a common cell with at least six of its atoms to a layer, and never to a smaller one or a multiple of that, even where the two lattices match, so it usually meets the face at many different sites. The work of adhesion is the work to part them, or twice the metal's surface energy if that is less. The contact angle follows from it by the Young–Dupré equation.", "method": "r²SCAN+rVV10 with PAW at 450 eV, in the DFT code. The learned potential PET-MAD searched for the face's reconstruction and the film's placing, and DFT relaxed the lowest that it found, with the ceramic's lower half held and the film's outer layers rigid. There is no dipole correction. Each material's crystal and surface energy, and an insulator's band edges, were calculated once beforehand, and aren't among this design's timed runs.", "check_against_measurements": {"summary": "The work of adhesion was compared with published wetting, mostly read at second hand (Harding 1970, Ogino 1973, Li 1992, Gladkikh 2015, and others). Nearly all is of liquid drops, whose works were divided by 0.78, the median ratio of the liquids' measured tensions to the calculated surface energies. On 46 pairs, changes were 0.73 J/m² off, against 0.84 for predicting none, but changes of substrate alone were no better than predicting none, and Fe, Co and Ni on silica came out about 1 J/m² too low. So the least change is supported only for a change of metal. A single contact angle, fitted to all pairs, does better, at 0.60. Pairs that reacted in the laboratory were left out, though some are allowed here, such as Ti on MgO. The angle was not scored, and the height and the barrier are unchecked. Three pairs that were found later, on Y₂O₃ and BaTiO₃, were missed by 0.4 to 0.6 J/m², and leave those figures nearly as they are. Only 16 of the listed crystals were compared, so the rest are unchecked, as are films of Sb, Bi and compounds.", "properties": {"work of adhesion": {"bar": "missed, with an error in a change of 0.73 J/m² where at most 0.45 was allowed, and 73% of signs right where 80% were needed", "least_change_taken_as_resolved": "0.8 J/m²"}}, "failed": {"a work of adhesion's change between two substrates": "an error in a change of 0.68 J/m², against a bar of 0.45 and 0.60 for predicting no change"}}, "warnings": ["A barrier below about 1 eV may be no barrier at all, since r²SCAN's Fermi level stops near its own conduction edge, which lies up to 0.8 eV below HSE06's.", "There is no Hubbard U, and no spin unless the metal is a magnet, so electrons that pass to the oxide's cations are poorly described."], "work_of_adhesion_J_per_m2": 1.24, "work_to_part_J_per_m2": 1.24, "work_to_part_before_sides_relax_J_per_m2": 1.55, "work_to_part_by_PET_MAD_J_per_m2": 0.83, "given_back_as_sides_relax_J_per_m2": {"film": 0.08, "ceramic": 0.23}, "contact_angle_degrees": 122, "metal_surface_energy_J_per_m2": 2.67, "ceramic_surface_energy_mean_of_both_faces_J_per_m2": 1.35, "first_layer_above_highest_ceramic_atom_angstrom": 1.89, "first_layer_to_nearest_ceramic_atom": {"Rh–O": {"least_angstrom": 2.04, "mean_angstrom": 2.62, "film_atoms": 20, "film_atoms_near_the_least": 8, "near_means_within_angstrom": 0.35}, "Rh–Ca": {"least_angstrom": 2.95, "mean_angstrom": 3.36, "film_atoms": 20, "film_atoms_near_the_least": 10, "near_means_within_angstrom": 0.35}, "Rh–Ti": {"least_angstrom": 2.93, "mean_angstrom": 3.46, "film_atoms": 20, "film_atoms_near_the_least": 9, "near_means_within_angstrom": 0.35}}, "in_the_top_angstrom_of_a_cell_of_the_bare_face": "4 O, 2 Ca and 2 Ti", "area_angstrom2": 124.0, "film_principal_strains": [0.0088, -0.0107], "angle_as_laid_between_film_shortest_in_plane_bond_and_face_shortest_repeat_degrees": 25.0, "k_mesh": [3, 2, 1], "electron_barrier_with_HSE06_edges_eV": 0.53, "ceramic_HSE06_gap_on_its_mesh_eV": 3.94, "barrier_range_over_the_middle_atoms_eV": 0.58, "barrier_definition": "The bulk's HSE06 conduction edge, lined up on the electrostatic potential at the slab's middle atoms, less the slab's r²SCAN+rVV10 Fermi level. The range is the span of those atoms' line-ups. That span is between single sites of a thin, relaxed slab, and isn't the mean's error. In 173 test designs the innermost atoms alone moved the mean by at most about 0.25 eV.", "bulk_HSE06_and_r2SCAN_edges_seconds_on_16_CPUs": 83, "crystals": ["CaTiO₃ is indexed in Pnma, with a = 5.435 Å, b = 7.608 Å, c = 5.350 Å, as DFT relaxed it. It started from the Crystallography Open Database's entry 1567488, which PET-MAD relaxed first."], "structure_relaxed_by_PET_MAD": {"cell_angstrom": [[5.435, 7.608, 0.0], [-10.869, 7.608, 0.0], [0.0, 0.0, 29.455]], "elements": ["O", "O", "O", "O", "O", "O", "O", "O", "O", "Ca", "Ca", "Ca", "Ti", "Ti", "Ti", "Ti", "Ti", "Ti", "Ca", "Ca", "Ca", "O", "O", "O", "O", "O", "O", "O", "O", "O", "O", "O", "O", "O", "O", "O", "O", "O", "O", "Ca", "Ca", "Ca", "Ti", "Ti", "Ti", "Ti", "Ti", "Ti", "Ca", "Ca", "Ca", "O", "O", "O", "O", "O", "O", "O", "O", "O", "O", "O", "O", "O", "O", "O", "O", "O", "O", "Ca", "Ca", "Ca", "Ti", "Ti", "Ti", "Ti", "Ti", "Ti", "Ca", "Ca", "Ca", "O", "O", "O", "O", "O", "O", "O", "O", "O", "O", "O", "O", "O", "O", "O", "O", "O", "O", "Ca", "Ca", "Ca", "Ti", "Ti", "Ti", "Ti", "Ti", "Ti", "Ca", "Ca", "Ca", "O", "O", "O", "O", "O", "O", "O", "O", "O", "Rh", "Rh", "Rh", "Rh", "Rh", "Rh", "Rh", "Rh", "Rh", "Rh", "Rh", "Rh", "Rh", "Rh", "Rh", "Rh", "Rh", "Rh", "Rh", "Rh", "Rh", "Rh", "Rh", "Rh", "Rh", "Rh", "Rh", "Rh", "Rh", "Rh", "Rh", "Rh", "Rh", "Rh", "Rh", "Rh", "Rh", "Rh", "Rh", "Rh", "Rh", "Rh", "Rh", "Rh", "Rh", "Rh", "Rh", "Rh", "Rh", "Rh", "Rh", "Rh", "Rh", "Rh", "Rh", "Rh", "Rh", "Rh", "Rh", "Rh", "Rh", "Rh", "Rh", "Rh", "Rh", "Rh", "Rh", "Rh", "Rh", "Rh", "Rh", "Rh", "Rh", "Rh", "Rh", "Rh", "Rh", "Rh", "Rh", "Rh"], "positions_angstrom": [[-0.917, 11.352, 5.5], [-6.352, 11.352, 5.5], [-0.917, 3.744, 5.5], [-0.917, 7.666, 5.5], [-6.352, 7.666, 5.5], [4.517, 7.666, 5.5], [-2.886, 13.313, 5.98], [2.549, 5.705, 5.98], [-2.886, 5.705, 5.98], [-5.208, 9.509, 6.401], [0.227, 1.901, 6.401], [0.227, 9.509, 6.401], [-2.404, 7.555, 6.432], [-7.839, 7.555, 6.432], [3.031, 7.555, 6.432], [-2.404, 11.463, 6.432], [-7.839, 11.463, 6.432], [-2.404, 3.855, 6.432], [-5.246, 5.705, 6.199], [-5.246, 13.313, 6.199], [0.188, 5.705, 6.199], [-2.844, 9.509, 6.447], [-8.278, 9.509, 6.447], [2.591, 9.509, 6.447], [-4.314, 11.598, 7.495], [1.121, 3.99, 7.495], [-4.314, 3.99, 7.495], [-9.749, 7.42, 7.495], [1.121, 7.42, 7.495], [-4.314, 7.42, 7.495], [-1.641, 11.666, 8.058], [-7.075, 11.666, 8.058], [-1.641, 4.058, 8.058], [-7.075, 7.352, 8.058], [3.794, 7.352, 8.058], [-1.641, 7.352, 8.058], [-0.138, 9.509, 8.684], [-5.572, 9.509, 8.684], [-0.138, 1.902, 8.684], [-2.866, 13.313, 9.132], [2.568, 5.705, 9.132], [-2.866, 5.705, 9.132], [-5.295, 7.622, 9.054], [-10.73, 7.622, 9.054], [0.14, 7.622, 9.054], [-5.295, 11.397, 9.054], [0.14, 3.789, 9.054], [-5.295, 3.789, 9.054], [-2.463, 9.509, 9.134], [-7.897, 9.509, 9.134], [-2.463, 1.901, 9.134], [-5.307, 13.313, 9.452], [0.127, 5.705, 9.452], [-5.307, 5.705, 9.452], [-3.856, 11.104, 10.22], [1.579, 3.496, 10.22], [-3.856, 3.496, 10.22], [-3.856, 7.916, 10.22], [-9.291, 7.916, 10.22], [1.579, 7.916, 10.22], [-1.136, 11.118, 10.736], [-6.574, 11.128, 10.718], [-1.141, 3.514, 10.712], [-1.132, 7.895, 10.736], [-6.57, 7.882, 10.729], [4.298, 7.902, 10.724], [-8.061, 5.695, 11.442], [2.833, 5.714, 11.442], [-2.614, 5.711, 11.446], [-5.177, 9.508, 11.734], [0.26, 1.912, 11.753], [0.253, 9.511, 11.778], [-2.59, 7.622, 11.856], [-8.043, 7.608, 11.835], [2.837, 7.623, 11.842], [-2.594, 11.392, 11.859], [-8.042, 11.406, 11.833], [-2.6, 3.797, 11.836], [-5.582, 5.695, 11.726], [-5.567, 13.312, 11.741], [-0.143, 5.713, 11.736], [-2.861, 9.498, 12.238], [-8.279, 9.506, 12.209], [2.565, 9.514, 12.214], [-4.38, 11.644, 12.842], [1.055, 4.093, 12.855], [-4.39, 4.073, 12.864], [-9.819, 7.376, 12.834], [1.074, 7.302, 12.925], [-4.37, 7.297, 12.894], [-1.638, 11.622, 13.46], [-7.072, 11.632, 13.421], [-1.607, 4.041, 13.403], [-7.082, 7.322, 13.442], [3.812, 7.431, 13.435], [-1.618, 7.402, 13.453], [-0.126, 9.503, 14.278], [-5.619, 9.483, 14.186], [-0.104, 1.928, 14.254], [-8.067, 5.666, 14.766], [2.899, 5.738, 14.732], [-2.628, 5.722, 14.67], [-5.308, 7.577, 14.422], [-10.666, 7.582, 14.43], [0.221, 7.598, 14.506], [-5.281, 11.423, 14.398], [0.203, 3.836, 14.453], [-5.21, 3.824, 14.475], [-2.479, 9.497, 14.566], [-7.941, 9.519, 14.504], [-2.424, 1.914, 14.498], [-5.496, 13.311, 14.772], [-0.169, 5.687, 15.046], [-5.528, 5.663, 15.018], [-3.789, 11.205, 15.442], [1.793, 3.72, 15.344], [-3.609, 3.696, 15.352], [-3.81, 7.755, 15.474], [-9.132, 7.769, 15.397], [1.767, 7.82, 15.468], [-3.459, 21.324, 17.555], [-6.181, 17.513, 17.371], [-8.658, 16.301, 17.386], [-5.659, 22.855, 17.497], [-5.922, 20.219, 17.2], [-8.378, 19.02, 17.308], [-10.825, 17.882, 17.446], [-7.768, 24.368, 17.564], [-8.046, 21.737, 17.528], [-10.584, 20.588, 17.33], [-12.938, 19.407, 17.472], [-9.942, 25.926, 17.349], [-10.192, 23.252, 17.327], [-12.662, 22.133, 17.487], [-15.155, 20.958, 17.526], [-1.26, 19.803, 17.464], [-12.381, 24.763, 17.456], [-3.998, 15.976, 17.364], [-6.447, 14.868, 17.43], [-3.719, 18.677, 17.367], [-1.911, 21.212, 19.632], [-4.622, 17.41, 19.538], [-7.084, 16.287, 19.571], [-4.096, 22.73, 19.665], [-4.374, 20.05, 19.602], [-6.804, 18.964, 19.445], [-9.224, 17.784, 19.573], [-6.248, 24.268, 19.642], [-6.543, 21.578, 19.619], [-8.993, 20.439, 19.574], [-11.408, 19.336, 19.574], [-8.432, 25.788, 19.643], [-8.71, 23.116, 19.666], [-11.136, 22.003, 19.583], [-13.593, 20.847, 19.616], [-10.607, 27.292, 19.627], [-10.841, 24.65, 19.536], [-13.322, 23.517, 19.611], [-4.906, 14.769, 19.623], [-2.19, 18.553, 19.587], [-5.806, 13.494, 21.768], [-3.088, 17.298, 21.768], [-5.534, 16.157, 21.768], [-7.98, 15.015, 21.768], [-2.816, 19.96, 21.768], [-5.262, 18.819, 21.768], [-7.708, 17.678, 21.768], [-10.153, 16.537, 21.768], [-4.99, 21.482, 21.768], [-7.436, 20.341, 21.768], [-9.882, 19.2, 21.768], [-12.327, 18.058, 21.768], [-7.164, 23.004, 21.768], [-9.61, 21.862, 21.768], [-12.056, 20.721, 21.768], [-14.501, 19.58, 21.768], [-9.338, 24.525, 21.768], [-11.784, 23.384, 21.768], [-14.229, 22.243, 21.768], [-11.512, 26.047, 21.768], [-3.451, 21.355, 23.955], [-6.168, 17.551, 23.955], [-8.614, 16.41, 23.955], [-5.624, 22.877, 23.955], [-5.896, 20.214, 23.955], [-8.342, 19.073, 23.955], [-10.787, 17.932, 23.955], [-7.798, 24.398, 23.955], [-8.07, 21.736, 23.955], [-10.516, 20.594, 23.955], [-12.961, 19.453, 23.955], [-9.972, 25.92, 23.955], [-10.244, 23.257, 23.955], [-12.69, 22.116, 23.955], [-15.135, 20.975, 23.955], [-1.277, 19.834, 23.955], [-12.418, 24.779, 23.955], [-3.994, 16.03, 23.955], [-6.44, 14.889, 23.955], [-3.722, 18.692, 23.955]]}, "structure_relaxed_by_DFT": {"cell_angstrom": [[5.435, 7.608, 0.0], [-10.869, 7.608, 0.0], [0.0, 0.0, 29.455]], "elements": ["O", "O", "O", "O", "O", "O", "O", "O", "O", "Ca", "Ca", "Ca", "Ti", "Ti", "Ti", "Ti", "Ti", "Ti", "Ca", "Ca", "Ca", "O", "O", "O", "O", "O", "O", "O", "O", "O", "O", "O", "O", "O", "O", "O", "O", "O", "O", "Ca", "Ca", "Ca", "Ti", "Ti", "Ti", "Ti", "Ti", "Ti", "Ca", "Ca", "Ca", "O", "O", "O", "O", "O", "O", "O", "O", "O", "O", "O", "O", "O", "O", "O", "O", "O", "O", "Ca", "Ca", "Ca", "Ti", "Ti", "Ti", "Ti", "Ti", "Ti", "Ca", "Ca", "Ca", "O", "O", "O", "O", "O", "O", "O", "O", "O", "O", "O", "O", "O", "O", "O", "O", "O", "O", "Ca", "Ca", "Ca", "Ti", "Ti", "Ti", "Ti", "Ti", "Ti", "Ca", "Ca", "Ca", "O", "O", "O", "O", "O", "O", "O", "O", "O", "Rh", "Rh", "Rh", "Rh", "Rh", "Rh", "Rh", "Rh", "Rh", "Rh", "Rh", "Rh", "Rh", "Rh", "Rh", "Rh", "Rh", "Rh", "Rh", "Rh", "Rh", "Rh", "Rh", "Rh", "Rh", "Rh", "Rh", "Rh", "Rh", "Rh", "Rh", "Rh", "Rh", "Rh", "Rh", "Rh", "Rh", "Rh", "Rh", "Rh", "Rh", "Rh", "Rh", "Rh", "Rh", "Rh", "Rh", "Rh", "Rh", "Rh", "Rh", "Rh", "Rh", "Rh", "Rh", "Rh", "Rh", "Rh", "Rh", "Rh", "Rh", "Rh", "Rh", "Rh", "Rh", "Rh", "Rh", "Rh", "Rh", "Rh", "Rh", "Rh", "Rh", "Rh", "Rh", "Rh", "Rh", "Rh", "Rh", "Rh"], "positions_angstrom": [[-0.917, 11.352, 5.5], [-6.352, 11.352, 5.5], [-0.917, 3.744, 5.5], [-0.917, 7.666, 5.5], [-6.352, 7.666, 5.5], [4.517, 7.666, 5.5], [-2.886, 13.313, 5.98], [2.549, 5.705, 5.98], [-2.886, 5.705, 5.98], [-5.208, 9.509, 6.401], [0.227, 1.901, 6.401], [0.227, 9.509, 6.401], [-2.404, 7.555, 6.432], [-7.839, 7.555, 6.432], [3.031, 7.555, 6.432], [-2.404, 11.463, 6.432], [-7.839, 11.463, 6.432], [-2.404, 3.855, 6.432], [-5.246, 5.705, 6.199], [-5.246, 13.313, 6.199], [0.188, 5.705, 6.199], [-2.844, 9.509, 6.447], [-8.278, 9.509, 6.447], [2.591, 9.509, 6.447], [-4.314, 11.598, 7.495], [1.121, 3.99, 7.495], [-4.314, 3.99, 7.495], [-9.749, 7.42, 7.495], [1.121, 7.42, 7.495], [-4.314, 7.42, 7.495], [-1.641, 11.666, 8.058], [-7.075, 11.666, 8.058], [-1.641, 4.058, 8.058], [-7.075, 7.352, 8.058], [3.794, 7.352, 8.058], [-1.641, 7.352, 8.058], [-0.138, 9.509, 8.684], [-5.572, 9.509, 8.684], [-0.138, 1.902, 8.684], [-2.866, 13.313, 9.132], [2.568, 5.705, 9.132], [-2.866, 5.705, 9.132], [-5.295, 7.622, 9.054], [-10.73, 7.622, 9.054], [0.14, 7.622, 9.054], [-5.295, 11.397, 9.054], [0.14, 3.789, 9.054], [-5.295, 3.789, 9.054], [-2.463, 9.509, 9.134], [-7.897, 9.509, 9.134], [-2.463, 1.901, 9.134], [-5.307, 13.313, 9.452], [0.127, 5.705, 9.452], [-5.307, 5.705, 9.452], [-3.856, 11.104, 10.22], [1.579, 3.496, 10.22], [-3.856, 3.496, 10.22], [-3.856, 7.916, 10.22], [-9.291, 7.916, 10.22], [1.579, 7.916, 10.22], [-1.126, 11.112, 10.702], [-6.566, 11.111, 10.688], [-1.135, 3.501, 10.682], [-1.123, 7.895, 10.702], [-6.562, 7.888, 10.701], [4.303, 7.908, 10.695], [-8.047, 5.693, 11.43], [2.852, 5.704, 11.419], [-2.599, 5.707, 11.424], [-5.165, 9.506, 11.739], [0.268, 1.904, 11.754], [0.255, 9.505, 11.778], [-2.585, 7.616, 11.836], [-8.036, 7.613, 11.834], [2.842, 7.614, 11.827], [-2.585, 11.395, 11.844], [-8.03, 11.403, 11.822], [-2.6, 3.787, 11.821], [-5.588, 5.704, 11.747], [-5.561, 13.308, 11.769], [-0.156, 5.702, 11.741], [-2.826, 9.494, 12.2], [-8.253, 9.503, 12.191], [2.578, 9.503, 12.192], [-4.339, 11.635, 12.827], [1.074, 4.087, 12.826], [-4.36, 4.076, 12.841], [-9.787, 7.373, 12.817], [1.1, 7.272, 12.896], [-4.323, 7.29, 12.888], [-1.596, 11.622, 13.434], [-7.036, 11.624, 13.396], [-1.593, 4.033, 13.372], [-7.035, 7.31, 13.415], [3.835, 7.405, 13.403], [-1.585, 7.395, 13.424], [-0.068, 9.486, 14.233], [-5.566, 9.472, 14.145], [-0.11, 1.918, 14.203], [-8.11, 5.676, 14.673], [2.904, 5.71, 14.668], [-2.654, 5.71, 14.594], [-5.269, 7.581, 14.425], [-10.66, 7.595, 14.421], [0.221, 7.571, 14.474], [-5.244, 11.408, 14.399], [0.204, 3.826, 14.417], [-5.187, 3.815, 14.455], [-2.437, 9.487, 14.502], [-7.895, 9.523, 14.49], [-2.428, 1.886, 14.473], [-5.41, 13.3, 14.725], [-0.162, 5.662, 14.996], [-5.443, 5.66, 14.977], [-3.719, 11.188, 15.393], [1.797, 3.697, 15.29], [-3.574, 3.677, 15.316], [-3.745, 7.751, 15.454], [-9.103, 7.795, 15.344], [1.782, 7.759, 15.435], [-3.485, 21.362, 17.44], [-6.198, 17.542, 17.327], [-8.678, 16.34, 17.327], [-5.686, 22.89, 17.398], [-5.935, 20.248, 17.156], [-8.403, 19.04, 17.274], [-10.844, 17.924, 17.364], [-7.798, 24.404, 17.472], [-8.082, 21.772, 17.418], [-10.608, 20.607, 17.241], [-12.975, 19.444, 17.384], [-9.962, 25.949, 17.293], [-10.23, 23.269, 17.279], [-12.693, 22.144, 17.405], [-15.194, 20.979, 17.427], [-1.285, 19.828, 17.376], [-12.415, 24.789, 17.396], [-4.011, 15.991, 17.304], [-6.46, 14.89, 17.343], [-3.733, 18.698, 17.313], [-1.938, 21.231, 19.543], [-4.65, 17.431, 19.477], [-7.103, 16.304, 19.512], [-4.112, 22.757, 19.582], [-4.385, 20.089, 19.521], [-6.822, 18.97, 19.409], [-9.257, 17.806, 19.505], [-6.273, 24.285, 19.57], [-6.566, 21.602, 19.525], [-9.004, 20.472, 19.496], [-11.435, 19.347, 19.503], [-8.456, 25.804, 19.57], [-8.728, 23.14, 19.585], [-11.161, 22.015, 19.511], [-13.619, 20.864, 19.542], [-10.626, 27.318, 19.556], [-10.871, 24.666, 19.474], [-13.349, 23.534, 19.537], [-4.925, 14.785, 19.55], [-2.214, 18.572, 19.518], [-5.826, 13.516, 21.678], [-3.109, 17.32, 21.678], [-5.554, 16.178, 21.678], [-8.0, 15.037, 21.678], [-2.837, 19.982, 21.678], [-5.282, 18.841, 21.678], [-7.728, 17.7, 21.678], [-10.174, 16.559, 21.678], [-5.011, 21.504, 21.678], [-7.456, 20.363, 21.678], [-9.902, 19.221, 21.678], [-12.348, 18.08, 21.678], [-7.185, 23.025, 21.678], [-9.63, 21.884, 21.678], [-12.076, 20.743, 21.678], [-14.521, 19.602, 21.678], [-9.358, 24.547, 21.678], [-11.804, 23.406, 21.678], [-14.25, 22.265, 21.678], [-11.532, 26.068, 21.678], [-3.471, 21.377, 23.865], [-6.188, 17.573, 23.865], [-8.634, 16.432, 23.865], [-5.645, 22.899, 23.865], [-5.916, 20.236, 23.865], [-8.362, 19.095, 23.865], [-10.808, 17.954, 23.865], [-7.819, 24.42, 23.865], [-8.09, 21.757, 23.865], [-10.536, 20.616, 23.865], [-12.982, 19.475, 23.865], [-9.992, 25.942, 23.865], [-10.264, 23.279, 23.865], [-12.71, 22.138, 23.865], [-15.155, 20.997, 23.865], [-1.297, 19.856, 23.865], [-12.438, 24.8, 23.865], [-4.014, 16.052, 23.865], [-6.46, 14.91, 23.865], [-3.743, 18.714, 23.865]]}, "run_times": ["search of a film's placings with PET-MAD (200 atoms): 192 s on 16 vCPUs (AMD EPYC).", "r²SCAN+rVV10 relaxation of a slab, 5 runs (80 to 200 atoms): 68 to 797 s each on 16 vCPUs (AMD EPYC).", "r²SCAN+rVV10 levels of a slab (200 atoms): 275 s on 16 vCPUs (AMD EPYC)."]}